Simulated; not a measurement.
{"formula": "K2Au2SnS4", "space_group": "C2/c", "property": "relaxed structure and ground state", "method": {"name": "RPBE", "program": "dft", "in_general": "The crystal is relaxed with density functional theory in a plane-wave PAW code, using RPBE, a GGA functional, with spin. DFT starts from a learned potential's guess (PET-MAD or PET-OMat) where that lies near the starting structure, and from the starting structure too where the guess goes far. A few collinear magnetic orders are tried wherever a moment survives, and the relaxation keeps the starting symmetry unless such an order lowers it. All this is at 0 K, for perfectly ordered crystals, without zero-point energy, spin–orbit coupling, a Hubbard U or long-range dispersion forces."}, "values": {"volume_Å3_per_atom": 37.83, "density_g_per_cm3": 3.51, "formation_energy_eV_per_atom": -0.732, "band_gap_eV": 2.03, "least_direct_gap_eV": 2.21, "magnetic_order": "none"}, "structure": {"cell": {"a": 10.94, "b": 15.868, "c": 8.466, "beta": 112.07}, "sites": [["K", "8f", 0.217, 0.1296, 0.2828], ["Au", "8f", 0.1371, 0.3359, 0.0479], ["Sn", "4e", 0, 0.8411, 0.25], ["S", "8f", 0.0364, 0.2401, 0.5227], ["S", "8f", 0.1916, 0.0671, 0.8886]], "relaxed_in": "RPBE", "starting_structure": "a measured one from the Crystallography Open Database", "before_relaxation": {"space_group": "P-1", "cell": {"a": 7.314, "b": 8.212, "c": 9.11, "alpha": 72, "beta": 82.18, "gamma": 68.28}, "sites": [["K", "2i", 0.0293, 0.2549, 0.0792], ["K", "2i", 0.217, 0.186, 0.5796], ["Au", "2i", 0.2678, 0.6694, 0.5781], ["Au", "2i", 0.4683, 0.2877, 0.1703], ["Sn", "2i", 0.3746, 0.7245, 0.1941], ["S", "2i", 0.2133, 0.5036, 0.2557], ["S", "2i", 0.24, 0.9148, 0.3657], ["S", "2i", 0.2774, 0.4171, 0.7811], ["S", "2i", 0.2916, 0.9194, 0.9375]]}}, "measured": ["The calculation began from the structure of COD 4001731 (Liao and Kanatzidis, Chemistry of Materials 5, 1561, 1993)."], "notes_on_the_results": {"notes": ["Relaxed K₂Au₂SnS₄: space group C2/c, 18 atoms in the primitive cell, 37.83 Å³ per atom, 3.51 g/cm³", "The crystal began in space group P-1 with 18 atoms in the primitive cell, and ended within 0.03 Å of this higher symmetry.", "Neighbours: K has 5 S at 3.29 to 3.76 Å and 2 Au at 3.75 and 3.76 Å. Au has 2 S at 2.33 Å (179° apart). Sn has 4 S (2 at 2.46 and 2 at 2.47 Å) [SnS₄ tetrahedron, angles 107 to 117°]. S1 has 1 Au at 2.33 Å, 1 Sn at 2.47 Å (Au–S–Sn 101°) and 3 K (1 at 3.30, 1 at 3.47 and 1 at 3.76 Å). S2 has 1 Au at 2.33 Å, 1 Sn at 2.46 Å (Au–S–Sn 101°) and 2 K at 3.29 and 3.39 Å. The shortest Au–Sn distance is 3.69 Å and Au–Au 3.96 Å.", "DFT ends in this structure from a learned potential's guess, which lay near the starting structure.", "Formation energy: −0.732 eV per atom, from bcc K (space group Im-3m), fcc Au (space group Fm-3m), grey Sn (space group Fd-3m) and orthorhombic S₈ (space group Fddd).", "Magnetism: no moments survive from a start with parallel spins.", "Band gap (RPBE): 2.03 eV, indirect, from the zone-boundary point k = (0, 1, 0) to Γ. The least direct gap is 2.21 eV, at Γ. Here k is in the reciprocal axes of the conventional cell."]}, "run_times": {"this_calculation": ["RPBE single point (18 atoms, 3×3×3 k-mesh, spin-polarised): 43 s on 4 vCPUs (AMD EPYC).", "RPBE relaxation, 3 runs (18 atoms): from 13 s (80 k-points, 2 steps) to 27 s (3×3×3 k-mesh, 16 steps) on 16 vCPUs (AMD EPYC), summing to 54 s.", "RPBE single point with band energies (18 atoms, 18 k-points, bands at 76 k-points): 24 s on 16 vCPUs (Intel Xeon).", "RPBE single point with band energies (18 atoms, 18 k-points, bands at 14 k-points): 27 s on 4 vCPUs (AMD EPYC).", "Together these used 25 vCPU-minutes."]}}